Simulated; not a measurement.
{"film": "amorphous Si₄O₅N₂", "guest": "Ga", "charge": "0", "method": "Plane-wave PAW DFT in our DFT code, at Γ, in fixed periodic cells with one added atom of the guest. Many starts were proposed by a learned potential, and r²SCAN found every structure here, with a cutoff of 330 eV, coarse grids and a held total spin. Energies are single points at those structures, with a free spin and the program's search for lower electronic states, in r²SCAN, r²SCAN+rVV10 and PBEsol at 570 eV, and in HSE06 and DD-PBE0 at 510 eV. (The cutoffs are smooth, and the program's warnings quote their upper ends, 10% higher.) Another method may prefer another site, spin or path than r²SCAN's. DD-PBE0 is PBE0 with 1/ε∞ of exact exchange, here 0.39. A full shell with a wide gap was tested for a magnetic state only in r²SCAN. There is no spin–orbit coupling, and no thermal or zero-point term. A cell's highest filled and lowest empty Kohn–Sham levels are given where they lie at the guest, shifted for its images, which can put them outside the gap.", "cells": "The film is modelled by 6 periodic cells, with no surface, which were chosen from 32 for a low energy, a wide gap and few dangling bonds. First learned NEP potentials quenched them from the melt at a median rate of about 4 K/ps and a chosen density, with springs against gas molecules, and the learned PET-MAD-S 1.6 annealed those. r²SCAN, in an earlier build of our DFT code, then aged each by keeping whichever of over 100 local disturbances lowered it, and r²SCAN+rVV10 relaxed it to zero stress. This record uses 2 of them.", "check_against_measurements": "This film and charge haven't been checked. In the method's main check, which it missed, singly charged ions' barriers in SiO₂ and As₂Se₃ were about a quarter too low. Six looser comparisons were from 56% too low to 31% too high, and four disputed or doubtful measurements were missed by factors of 2 to 9.", "known_errors": "Cells' barriers scatter by a median 21% of their mean. A missed chain leaves a barrier too high, and a missed site too low. Searched twice as hard from another seed, 11 barriers under 2.8 eV moved by a mean of 7% (37% at worst). Higher ones are usually too high: 11 moved by a mean of 12% (39% at worst), mostly downwards. The RPA, at r²SCAN's structures, differed from 113 full shells' barriers by a mean of 4%, and VASP's r²SCAN from 14 barriers by 1%. In cells four times as large, 9 barriers at charge +1 moved by a mean of 1.4%, and 3 other saddles weren't found again. Real films have rarer and deeper traps, and other defects, than a few small cells do.", "film_alone": {"atoms_in_a_cell": {"N": 20, "O": 50, "Si": 40}, "density_g_per_cm3": 2.5, "r²SCAN_permittivity_at_Γ_as_a_median_of_three_cells": {"static": 4.71, "optical": 2.55}, "gap_at_Γ_eV": {"r²SCAN": 4.7, "r²SCAN+rVV10": 4.6, "PBEsol": 4.09, "HSE06": 5.65, "DD-PBE0": 7.7}}, "definitions": "A cell's barrier is the highest top on the lowest chain of hops found that takes the guest from its lowest site to a site at least 10 Å away, and counts from the lowest site. The search, in r²SCAN, pulled the guest from the low sites in many directions, ran elastic bands between some of them, converged the saddles that mattered, and relaxed to both sides of each. The other methods were run only at the first site and r²SCAN's one or two highest tops, so they can miss their own highest. It's that atom's own barrier, with no field and no other defect. The charge is the whole cell's, and the barrier has no correction for its images. The film's strain energy is that of its atoms as they stand, with the guest taken away, over the untouched film. Its lasting change compares the last site with the first, each emptied and relaxed. Two of the film's atoms count as bonded up to 0.33 Å over their covalent radii's sum, unless both are Si, Ge, B or P and they share two or more N, O or C neighbours. A bond is listed as broken or made only if their distance also changes by over 0.5 Å, and a metal's contacts with metals, Si or Ge aren't listed.", "mean_barrier_eV": {"r²SCAN": 3.04, "r²SCAN+rVV10": 3.02, "PBEsol": 2.71, "HSE06": 3.06, "DD-PBE0": 3.31}, "methods_spread_percent_of_r²SCAN's": 20, "methods_agree_on_the_cells'_order": true, "rates": {"about": "log₁₀ of the rate a second of such a move, from each method's mean barrier, with an assumed prefactor of 10¹³ a second, no field, and the film and the charge unchanged. An error of 0.2 eV is 1.5 powers of ten at 400 °C.", "100 °C": {"r²SCAN": -28.1, "r²SCAN+rVV10": -27.8, "PBEsol": -23.6, "HSE06": -28.3, "DD-PBE0": -31.7, "r²SCAN's_slowest_and_fastest_cells": [-35.3, -20.7]}, "400 °C": {"r²SCAN": -9.8, "r²SCAN+rVV10": -9.6, "PBEsol": -7.3, "HSE06": -9.9, "DD-PBE0": -11.8, "r²SCAN's_slowest_and_fastest_cells": [-13.8, -5.7]}}, "by_cell": {"cell 1": {"search": "171 pulls and 12 bands met 52 sites and 12 converged saddles, in 6,053 force calls, of which the last 3,905 gained little or nothing.", "barrier_eV": {"r²SCAN": 2.5, "r²SCAN+rVV10": 2.48, "PBEsol": 2.33, "HSE06": 2.52, "DD-PBE0": 2.66}, "r²SCAN": {"lowest_site": {"film's_bonds_changed": {"broken": {"Si–N": 1, "Si–O": 1}, "made": {"Si–O": 1}}, "neighbours_Å": "N 1.98", "guest's_Bader_charge_e": 0.72, "cell's_moment_μB": 1.0, "film's_strain_energy_eV": 2.86, "atoms_within_3.6_Å_of_the_guest_xyz": "N -1.20 -1.34 0.84; O -0.86 0.48 2.64; N -0.21 -1.29 -2.60; Si -1.37 -1.07 2.52; O 1.98 2.36 0.82; Si -2.34 -2.36 0.16; N -1.41 1.61 -2.58; Si -0.89 0.12 -3.34; O 2.46 -1.57 -1.94; O -3.03 1.82 -0.51"}, "highest_top": {"distance_from_the_lowest_site_Å": 7.8, "film's_bonds_changed_since_then": "none", "neighbours_Å": "none (the nearest is O at 2.61)", "guest's_Bader_charge_e": 0.29, "cell's_moment_μB": 1.0, "guest's_Hirshfeld_moment_μB": 0.53, "highest_filled_level": {"over_the_film's_valence_edge_eV": 3.94, "share_on_the_guest": 0.51}, "film's_strain_energy_eV": 1.24, "atoms_within_3.6_Å_of_the_guest_xyz": "O -2.01 0.08 -1.66; N 2.02 1.28 1.46; O 0.19 -0.91 -2.86; O 0.71 3.27 0.23; Si -1.38 -0.48 -3.05; O 2.69 1.67 -1.24; Si 1.18 2.81 1.72; Si 2.45 -0.07 2.54; O 0.62 -3.48 0.38"}, "hops": [{"top_eV": 1.62, "top_is": "a site with next to no barrier beside it", "neighbours_at_the_top_Å": "O 2.39, N 2.51", "next_site_eV": 1.23, "neighbours_there_Å": "O 2.27, O 2.45", "guest_moves_Å": 5.1, "film's_largest_move_Å": 0.2, "lesser_sites_passed": 1}, {"top_eV": 1.88, "neighbours_at_the_top_Å": "O 2.12, O 2.28", "next_site_eV": 1.23, "neighbours_there_Å": "O 2.28, O 2.43", "guest_moves_Å": 0.0, "film's_largest_move_Å": 0.6, "lesser_sites_passed": 1}, {"top_eV": 1.62, "top_is": "a site with next to no barrier beside it", "neighbours_at_the_top_Å": "O 2.40", "next_site_eV": 0.01, "neighbours_there_Å": "N 1.98", "guest_moves_Å": 5.1, "film's_largest_move_Å": 0.2, "lesser_sites_passed": 1}, {"top_eV": 1.85, "neighbours_at_the_top_Å": "N 2.50", "next_site_eV": 1.34, "neighbours_there_Å": "O 2.46, Si 2.65", "guest_moves_Å": 8.5, "film's_largest_move_Å": 0.3, "lesser_sites_passed": 1}, {"top_eV": 2.5, "neighbours_at_the_top_Å": "none (the nearest is O at 2.61)", "next_site_eV": 1.15, "neighbours_there_Å": "O 2.41", "guest_moves_Å": 0.5, "film's_largest_move_Å": 1.0}, {"top_eV": 1.58, "neighbours_at_the_top_Å": "O 2.18, N 2.47", "next_site_eV": 1.31, "neighbours_there_Å": "N 2.25, O 2.26, N 2.35", "guest_moves_Å": 3.2, "film's_largest_move_Å": 0.3, "lesser_sites_passed": 1}], "film's_bonds_changed_at_the_end": "none", "lasting_change_in_the_film_eV": 0.0}}, "cell 2": {"search": "15 paths that a learned potential proposed, 413 pulls (51 of them drawing together atoms of the film that had lost a bond) and 20 bands met 101 sites and 59 converged saddles, in 13,737 force calls, of which the last 7,489 gained little or nothing.", "barrier_eV": {"r²SCAN": 3.58, "r²SCAN+rVV10": 3.57, "PBEsol": 3.09, "HSE06": 3.6, "DD-PBE0": 3.97}, "r²SCAN": {"lowest_site": {"film's_bonds_changed": {"broken": {"Si–N": 1, "Si–O": 1}}, "neighbours_Å": "O 1.78, N 1.86, Si 2.33", "guest's_Bader_charge_e": 1.15, "cell's_moment_μB": 1.0, "film's_strain_energy_eV": 6.34, "atoms_within_3.6_Å_of_the_guest_xyz": "O -0.07 -1.63 0.72; N -1.52 0.32 -1.03; Si 1.28 1.86 0.59; O 2.66 -0.95 0.97; Si -2.66 -0.95 -1.01; O 1.86 1.35 2.00; Si -1.54 1.58 -2.18; O -2.78 -1.54 0.51; O 0.37 3.16 0.95; O 2.35 2.32 -0.49; Si 0.18 -2.89 1.67; O -0.05 1.77 -2.85; O 2.27 -2.24 -1.17; Si 2.84 0.09 2.21"}, "highest_top": {"distance_from_the_lowest_site_Å": 4.3, "film's_bonds_changed_since_then": {"broken": {"Si–N": 1}, "made": {"Si–N": 1, "Si–O": 1}}, "neighbours_Å": "O 2.10, Si 2.63, Si 2.76", "guest's_Bader_charge_e": 0.62, "cell's_moment_μB": 1.0, "guest's_Hirshfeld_moment_μB": 0.15, "film's_strain_energy_eV": 1.46, "atoms_within_3.6_Å_of_the_guest_xyz": "O 1.81 0.06 -1.07; O 0.10 -1.19 2.25; Si -0.99 2.34 0.68; O 1.71 -2.00 0.49; Si -1.47 -2.17 -0.88; N 0.22 2.01 1.89; N -2.61 -0.78 -0.54; O -0.28 -1.95 -2.06; O -2.31 1.44 1.01; Si 0.40 -2.56 1.33; O -0.82 2.68 -0.88; Si 2.49 -1.47 -0.82; Si -2.98 -0.05 0.94; Si 1.93 1.08 -2.41; N -0.95 -3.12 0.41; O -2.50 -1.07 2.11; O 0.59 0.93 -3.31; Si -1.24 -1.02 3.12"}, "hops": [{"top_eV": 1.84, "neighbours_at_the_top_Å": "N 1.98, O 2.17, Si 2.43", "next_site_eV": 0.67, "neighbours_there_Å": "N 1.92, Si 2.40", "guest_moves_Å": 0.7, "film's_largest_move_Å": 1.4, "lesser_sites_passed": 1}, {"top_eV": 3.57, "neighbours_at_the_top_Å": "O 2.14, O 2.42, Si 2.86", "next_site_eV": 2.16, "neighbours_there_Å": "none (the nearest is O at 2.54)", "guest_moves_Å": 8.4, "film's_largest_move_Å": 0.3, "lesser_sites_passed": 3}, {"top_eV": 3.5, "neighbours_at_the_top_Å": "O 2.12, Si 2.71, Si 2.75, Si 2.88", "next_site_eV": 2.83, "neighbours_there_Å": "O 2.11, Si 2.58, Si 2.58", "guest_moves_Å": 6.3, "film's_largest_move_Å": 0.9, "lesser_sites_passed": 2}, {"top_eV": 3.58, "neighbours_at_the_top_Å": "O 2.10, Si 2.63, Si 2.76", "next_site_eV": 2.07, "neighbours_there_Å": "none (the nearest is O at 2.56)", "guest_moves_Å": 6.4, "film's_largest_move_Å": 0.8, "lesser_sites_passed": 2}, {"top_eV": 3.37, "top_is": "the highest point of a pull or a band, as no saddle converged", "neighbours_at_the_top_Å": "none (the nearest is O at 2.64)", "next_site_eV": 2.36, "neighbours_there_Å": "none (the nearest is O at 2.60)", "guest_moves_Å": 1.1, "film's_largest_move_Å": 0.8, "lesser_sites_passed": 4}, {"top_eV": 3.07, "neighbours_at_the_top_Å": "O 2.38, Si 2.46", "next_site_eV": 3.04, "neighbours_there_Å": "Si 2.47, N 2.48", "guest_moves_Å": 8.0, "film's_largest_move_Å": 0.4, "lesser_sites_passed": 5}], "film's_bonds_changed_at_the_end": {"made": {"Si–N": 1, "Si–O": 1}}, "lasting_change_in_the_film_eV": 0.0}}}, "doubts": ["Some of these results are doubtful; see the notes after them."], "notes_on_the_results": {"doubts": ["At the lowest site in cell 1, in PBEsol, an electron lies in the film, away from the guest.", "At the lowest site in cell 1, in r²SCAN, r²SCAN+rVV10, HSE06 and DD-PBE0, much of the spin lies in the film, away from the guest.", "In the single step over the highest top in cell 1, one of the film's atoms moves 1.0 Å, and the guest only 0.5 Å. That may be what frees the guest, or a lower chain may avoid it.", "At the lowest site in cell 2, in r²SCAN, r²SCAN+rVV10, PBEsol, HSE06 and DD-PBE0, much of the spin lies in the film, away from the guest.", "At the highest top in cell 2, in r²SCAN, r²SCAN+rVV10, PBEsol and HSE06, an electron lies in the film, away from the guest.", "At the highest top in cell 2, in DD-PBE0, much of the spin lies in the film, away from the guest.", "At the highest top in cell 2, the program questions the state or energy in HSE06 (gap_may_close)."]}, "run_times": ["further relaxations at one charge, in r²SCAN at the searches' cutoff, in our DFT code, 2 runs (111 atoms): 1,561 to 1,886 s each on 16 vCPUs (Intel Xeon 6975P-C).", "a stretch of the search for hops, in r²SCAN at the searches' cutoff, in our DFT code, 3 runs (111 atoms): 566 to 1,672 s each on one H100.", "bands that could complete a lower chain, in r²SCAN at the searches' cutoff, in our DFT code, 2 runs (111 atoms): 62 to 112 s each on one H100.", "single points in r²SCAN, with the search for lower states, in our DFT code, 6 runs (110 to 111 atoms): 241 to 1,895 s each on 8 vCPUs (AMD EPYC, Intel Xeon).", "single points in r²SCAN, then r²SCAN+rVV10, then PBEsol, with the search for lower states, in our DFT code, 5 runs (111 atoms): 288 to 448 s each on 8 vCPUs (Intel Xeon).", "single points in HSE06, then DD-PBE0, with the search for lower states, in our DFT code, 5 runs (111 atoms): 21 to 29 s each on one H100.", "relaxations of the film with the guest taken out, in r²SCAN at the searches' cutoff, in our DFT code, 2 runs (110 atoms): 384 to 436 s each on 4 vCPUs (AMD EPYC, Intel Xeon).", "searches for saddles and their ends with a learned potential, and not DFT, 2 runs (111 atoms): 206 to 221 s each on one shared H100.", "saddles from proposed paths, in r²SCAN at the searches' cutoff, in our DFT code (111 atoms): 339 s on one H100."]}